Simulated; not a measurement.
{"film": "amorphous InGaZnO₄", "defect": "an oxygen vacancy", "method": "Plane-wave PAW DFT in VASP 6.6.1, with the potentials In_d, Ga_d_GW, Zn, O and H, at 450 eV, in a periodic amorphous cell of about 72 metal atoms, made self-consistent at the one k-point (¼, ¼, ¼). Each run begins with a rough one in PBEsol, which in a charged cell gives a BRMIX warning, as it starts from neutral atoms. Every run is a single point at a structure that r²SCAN relaxed in our DFT code, in a cell that a learned potential had quenched. A defect's structure is a minimum from a search about one site. It needn't be the lowest there, nor its charge the stable one. The cell has one defect for about 100 O, and a uniform background cancels any charge. Its O are matched to the perfect film's by the least movement, which also names any vacant site, and a distance from the defect is from the nearest of that site and its H. r²SCAN and LAK are meta-GGAs, and HSE06 is a screened hybrid. A shift is a core electron's binding energy, as XPS sees it, less its element's mean in the perfect cell. An initial-state shift has no hole, and is that of the depth of r²SCAN's 1s level, for the metals too. A shift with the hole comes from the cost in total energy of taking an electron from one atom's O 1s, In 3d, Ga 2p or Zn 2p shell and out of the cell, while the valence electrons relax, without spin, and the atoms and the other core electrons are held. That cost less the 1s level's depth is set against its mean over eight O, or two atoms of that metal, drawn at random from the perfect cell, and the difference is added to the initial-state shift. A defect's cell is aligned with the perfect one on the levels of the half of the atoms that lie furthest from the defect. The atoms described are any hydroxyl's O, the nearest metal to any H on metal and, where electrons are trapped, the nearby metal or pair of metals whose spheres gain most s electrons in r²SCAN. Beside an H, those must also match the metals that hold the electrons in our DFT code. If that leaves no O or no metal, the most changed one is added, which is that within 4 Å whose 1s level the defect moves most, up or down. In, Ga and Zn count as bonded to O within 2.65, 2.35 and 2.5 Å, and to H within 2.45, 2.2 and 2.25, and H to O within 1.3.", "film's_making": "The film is modelled by 8 cubic, periodic and stoichiometric cells of 168 atoms, with no surface and no hydrogen of their own. A learned potential cooled each from a melt, at 10 K/ps from 1,900 to 700 K, at no pressure. r²SCAN relaxed the cells to zero pressure, though a cube keeps a shear stress of about 1 GPa, and aged them: it put a vacancy (neutral, and +2) or a proton at each O, or a hydride beside each metal atom, relaxed, undid that and relaxed again, and kept any form that was over 0.04 eV lower with no O–O or metal–metal bond. A wider search can still find lower ones. A sputtered or ALD film isn't made so, and its structure may differ.", "known_errors": "An initial-state shift can have the wrong sign beside a defect: in our first 450 or so defects, r²SCAN's hole added 0.4 to 1.0 eV at a hydroxyl, and took 0.3 to 1.0 eV from a metal with trapped electrons, 0.2 ± 0.1 from a hydride's metal and 0.1 ± 0.2 from an O beside a vacancy. Beside a charged defect that was alone, with no free carriers, the shifts would be roughly 0.2 eV higher for each positive charge and lower for each negative one, which can be 100% of them, and that isn't added. The few drawn atoms leave the zero of the shifts with a hole unsure by about 0.04 eV, or 8% of a shift of 0.5 eV. In five defects' cells, a cutoff of 600 eV or four k-points moved r²SCAN's shifts by at most 0.01 eV, or 2% of their mean size. Between gases, such shifts were within about 5% of those of PySCF with all electrons, though each metal had only two or three gases. No larger cell was tried, and no second code has repeated a film.", "lab_check": "Against hydroxyls' measured O 1s shifts in eight crystalline hydroxides and oxyhydroxides, r²SCAN's were 14% (0.16 eV) off on average, mostly too small, which passes our bar of 25%. LAK's and HSE06's were 12% off. In amorphous InGaZnO₄, ZnGa₂O₄ and ZnAl₂O₄, seven separations of O 1s from a metal's line, less the same in that metal's own oxide, were 92% (0.23 eV) off in r²SCAN, which misses that bar, though the sources themselves scatter by 0.1 to 0.3 eV. The shifts of metal–metal bonds in GaSe and InSe had the right sign and were 33% too small, but are too few for a test. No shift at a vacancy or a hydride was checked.", "series": "XPS shifts: oxygen vacancies in amorphous InGaZnO₄", "cell": {"name": "cell 1, site 162", "atoms_with_no_defect": "In24 Ga24 Zn24 O96", "side_Å": 12.93, "film's_density_g/cm³": 5.84}, "charge": "+2", "metals_about_the_vacant_site_in_the_perfect_film": "In2Zn", "atoms_within_4_Å_of_the_defect_or_described_below,_by_their_numbers_in_this_cell,_xyz_in_Å": "the vacant site: 0.00 0.00 0.00; In 9: 0.78 -1.30 -1.25; In 1: -0.77 1.56 -1.20; O 121: -1.92 0.83 0.37; O 134: 0.85 0.51 -2.12; O 116: -0.11 -2.56 0.02; O 147: 0.37 2.70 0.19; Zn 52: -1.84 0.18 2.14; O 107: -1.50 -1.76 2.45; O 161: 2.54 -2.24 -0.63; Zn 63: -0.71 2.92 1.71; O 126: -0.73 1.45 3.16; Ga 24: -1.37 -3.10 1.22; O 79: -2.50 1.20 -2.36; O 139: 1.12 -0.67 3.54; O 152: 0.64 -2.02 -3.14; Zn 56: -3.47 1.83 -0.10; O 104: -0.07 3.12 -2.39; Zn 55: 1.43 -3.65 0.56", "about_this_form": ["The perfect film here is a lower form of the cell, to which the search for this defect led, though the drawn atoms are the first form's.", "The film doesn't go back once this defect is undone, so its changes include a lasting rearrangement."], "atoms": [{"line": "O 1s of atom 116", "is": "the most changed O within 4 Å", "neighbours_(and_how_many_O_each_metal_has)": "Ga at 1.81 Å (4 O), Zn at 1.96 Å (4 O), In at 2.00 Å (4 O)", "from_the_defect_Å": 2.56, "in_the_perfect_film": "Ga at 1.80 Å (4 O), Zn at 1.93 Å (4 O), In at 2.09 Å (5 O)", "moved_from_there_Å": 0.49, "initial-state_shift_in_r²SCAN_eV": 0.13, "of_which_the_change_from_the_perfect_film_eV": 0.65, "shift_with_the_hole_eV": {"r²SCAN": 0.31, "LAK": 0.33, "HSE06": 0.35}}, {"line": "In 3d of atom 9", "is": "the most changed metal within 4 Å", "neighbours": "O at 2.00, 2.01, 2.03 and 2.09 Å; nearest metal Zn at 3.04 Å", "from_the_defect_Å": 1.96, "in_the_perfect_film": "O at 1.98, 2.05, 2.09, 2.15 and 2.27 Å; nearest metal Zn at 3.04 Å", "moved_from_there_Å": 0.09, "initial-state_shift_in_r²SCAN_eV": 0.41, "of_which_the_change_from_the_perfect_film_eV": 0.84, "shift_with_the_hole_eV": {"r²SCAN": 0.45, "LAK": 0.39, "HSE06": 0.54}}], "other_atoms_within_4_Å": {"columns": "the atom (and its neighbours), its distance from the defect in Å, its initial-state shift in r²SCAN, and the change in that from the perfect film, in eV", "rows": ["In 1 (5 O) 2.11 -0.55 0.22", "O 121 (InZn2, was InZn3) 2.12 -0.50 0.51", "O 134 (In3Zn, was In2GaZn) 2.34 0.23 -0.07", "O 147 (InGaZn) 2.73 -0.57 0.38", "Zn 52 (4 O) 2.83 -0.10 0.24", "O 107 (Ga2Zn) 3.37 0.46 -0.16", "O 161 (In2GaZn) 3.45 0.65 0.07", "Zn 63 (4 O, was 5 O) 3.46 -0.54 0.63", "O 126 (GaZn2) 3.56 -0.11 0.44", "Ga 24 (4 O) 3.60 0.10 0.18", "O 79 (In3, was In3Zn) 3.64 -0.34 -0.12", "O 139 (Ga3) 3.77 0.82 0.09", "O 152 (In2Ga) 3.79 0.00 0.01", "Zn 56 (4 O, was 5 O) 3.93 0.19 0.48", "O 104 (In2GaZn) 3.93 -0.56 -0.20", "Zn 55 (4 O) 3.96 0.12 0.10"]}, "initial-state_shifts_in_r²SCAN_of_the_cell's_95_O": {"mean_change_from_the_perfect_film_of_the_11_within_4_Å_eV": 0.15, "greatest_eV": {"here": 0.96, "at_the_same_sites_in_the_perfect_film": 0.93}, "number_over_+0.8_eV": {"here": 3, "at_the_same_sites_in_the_perfect_film": 2}}, "rough_addition_to_the_shifts_beside_the_defect_if_it_were_alone,_with_no_background_or_free_carriers,_as_a_point_charge_in_the_film's_calculated_static_permittivity_eV": 0.39, "mean_seconds_for_one_hole_on_16_vCPUs,_with_the_last_two_starting_from_r²SCAN's_orbitals": {"the start in PBEsol": 274, "r²SCAN": 448, "LAK": 532, "HSE06": 2686}, "run_times": ["r²SCAN ground state, with core levels and field gradients, in VASP, 2 runs (167 to 168 atoms): 587 to 663 s each on 16 vCPUs (Intel Xeon).", "single points with a core hole in r²SCAN, then LAK, then HSE06, in VASP, 2 runs (167 atoms): 2,864 to 5,016 s each on 16 vCPUs (AMD EPYC, Intel Xeon).", "LAK ground state, with core levels and field gradients, in VASP (167 atoms): 703 s on 16 vCPUs (Intel Xeon).", "HSE06 ground state, with core levels and field gradients, in VASP (167 atoms): 2,979 s on 16 vCPUs (AMD EPYC)."]}